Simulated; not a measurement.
{"material": "Ti₂Pd on GaAs(110)", "family": "metallic compounds on III–V and II–VI semiconductors", "design": {"semiconductor": "GaAs", "face": "(110)", "contact": "Ti2Pd"}, "name": "Ti₂Pd on GaAs(110)", "semiconductor": "GaAs", "semiconductor_face": "(110)", "contact": "Ti2Pd", "contact_structure": "relaxed from COD 1522585", "contact_space_group": "I4/mmm", "spin": "none, so any magnetic order is left out", "terminating_element": null, "segregated_element": null, "method": "Periodic cells of alternating semiconductor and contact, each with two interfaces and its own orientation of the contact, which takes the strain. The learned potential PET-MAD chose each cell's endings and arrangement. Our DFT code then relaxed all but the semiconductor's middle in r²SCAN (PAW, 480 eV). A barrier joins r²SCAN's Fermi level to the bulk's HSE06 band edges through the electrostatic potential in that middle, with spin–orbit coupling in the valence edge. It and the interface energy are means of the cell's two interfaces. The interface energy is against the bulk semiconductor and the strained contact, whose strain energy is the learned potential's, at the chemical potentials given, which are in the middle of any range that is left free, and against the pure element for any added atoms. That with no reservoir has each cell at the potentials that favour it least, of those that the two crystals allow. A relaxation has settled once its forces are under 0.12 eV/Å and the next step promises under 0.03 eV, or once they are under 0.35 eV/Å and two steps have gained under 0.03 eV.", "check_against_measurements": {"summary": "This method failed its comparison with measurements on such contacts. Against 47 published barriers of cleanly laid contacts on III–V crystals, nearly all pure metals and two on an antimony-covered face, it was 0.30 eV off (root mean square), and 0.19 eV too low on average. The difference between two contacts on one crystal was 0.22 eV off, which is worse than the 0.17 eV of predicting none, though the difference between two semiconductors under one metal did beat that. These compounds, the ordered alloys and interface energies are unchecked. So these values are this method's, and aren't known to be a real contact's.", "properties": {}}, "notes": ["arsenic's chemical potential is against its layers as r²SCAN relaxed them, which lie much further apart than in grey arsenic", "every interface is clean and at 0 K; the search lets the outer 3 to 4 Å of each crystal mix, which for a reactive metal can take up most or all of the contact, as that may be only 11 Å thick", "the search is short and can miss the lowest arrangement, and the barriers have no image lowering or band bending", "the k-mesh is shifted to leave out the zone's centre, so states at a band's very edge aren't sampled; a negative barrier means that the Fermi level lies in the band, and its size is rough", "VASP supplied the band edges' small steps from the k-mesh to the true extrema, and the spin–orbit shift"], "caution": "Some of these results are doubtful; see the notes after them.", "electron_barrier_eV": 0.38, "hole_barrier_eV": 0.85, "hse06_band_gap_eV": 1.23, "interface_energy_J_per_m2": 0.3, "interface_energy_with_no_reservoir_J_per_m2": 0.68, "values_are": "means over the cells", "cells_without_a_result": 0, "barrier_standard_error_eV": 0.07, "barrier_standard_error_is": "from the 0.14 eV by which such a contact's cells usually scatter", "chemical_potentials_against_the_elements_eV": {"Ga": -0.45, "As": -0.45, "Ti": -0.35, "Pd": -0.7}, "cells": [{"contact_face": "(001)", "contact_strains_percent": [5.6, -0.5], "area_angstrom2": 90.9, "formula": "As58Ga55Pd19Ti55", "electron_barrier_eV": 0.4, "hole_barrier_eV": 0.82, "interface_energy_J_per_m2": 0.21, "rough_electron_barriers_at_the_semiconductors_upper_and_lower_faces_from_the_field_in_its_middle_eV": [0.35, 0.46], "depth_of_the_deepest_atom_whose_bonding_differs_from_the_bulks_angstrom": 4.1, "k_mesh": [4, 4, 1], "largest_force_eV_per_angstrom": 0.093, "relaxation_settled": true, "thickest_mixed_layer_angstrom": 4.1, "contact_atoms": 74, "contact_atoms_over_3.6_angstrom_from_the_semiconductors": 26, "structure_from_the_learned_potential": {"lattice_angstrom": [[8.019, 5.671, 0.0], [-8.019, 5.671, 0.0], [0.006, -0.948, 40.27]], "species": ["Pd", "Pd", "Pd", "Pd", "Pd", "Pd", "Pd", "Pd", "Pd", "Ti", "Ti", "Ti", "Ti", "Ti", "Ti", "Ti", "Ti", "Ti", "As", "As", "As", "Ti", "Ti", "Ti", "Ti", "Ti", "Ti", "Ti", "As", "Ga", "As", "Ti", "As", "Ga", "Ga", "Ga", "Ti", "As", "Ti", "As", "Ga", "As", "Ga", "Ga", "As", "Ga", "Ga", "Ga", "As", "Ga", "As", "As", "Ga", "As", "Ga", "As", "Ga", "As", "Ga", "As", "Ga", "As", "Ga", "As", "Ga", "As", "Ga", "As", "Ga", "As", "Ga", "As", "Ga", "As", "Ga", "As", "Ga", "As", "Ga", "As", "Ga", "As", "Ga", "As", "Ga", "As", "Ga", "As", "Ga", "As", "Ga", "As", "Ga", "As", "Ga", "As", "Ga", "As", "Ga", "As", "Ga", "As", "Ga", "As", "Ga", "As", "Ga", "As", "As", "As", "As", "As", "Ga", "Ga", "Ga", "Ga", "Ga", "Ga", "Ga", "As", "Ga", "As", "As", "As", "As", "Ga", "Ga", "As", "Ga", "As", "Ga", "Ti", "Ga", "Ti", "As", "Ga", "Ti", "As", "Ti", "Ti", "Pd", "Ti", "Ti", "As", "Ti", "Ti", "Ga", "As", "Ga", "As", "As", "Ti", "Ti", "Ti", "Ti", "Ti", "Ti", "Ti", "Ti", "Ti", "Pd", "Pd", "Pd", "Pd", "Pd", "Pd", "Pd", "Pd", "Pd", "Ti", "Ti", "Ti", "Ti", "Ti", "Ti", "Ti", "Ti", "Ti", "Ti", "Ti", "Ti", "Ti", "Ti", "Ti", "Ti", "Ti", "Ti"], "cartesian_positions_angstrom": [[-0.695, 6.468, -16.954], [-5.175, 5.828, -16.806], [-3.329, 8.306, -16.808], [0.356, 1.934, -16.749], [2.117, 4.332, -16.711], [1.158, 8.93, -16.616], [3.904, 6.879, -16.625], [-2.291, 3.912, -16.623], [6.448, 5.091, -16.585], [3.465, 9.078, -15.275], [0.658, 11.183, -15.047], [-0.991, 8.527, -15.072], [-3.1, 6.352, -15.049], [1.625, 6.541, -15.01], [6.101, 7.312, -15.083], [4.172, 4.748, -15.068], [-5.373, 7.779, -14.764], [0.408, 3.414, -14.524], [-0.723, 5.762, -14.608], [-5.09, 5.35, -13.697], [-3.138, 8.49, -13.46], [-2.334, 4.133, -13.522], [1.394, 8.87, -13.361], [-1.674, 10.653, -13.255], [3.886, 7.067, -13.381], [-6.958, 6.668, -12.434], [-0.987, 7.327, -12.495], [2.627, 3.962, -12.506], [1.482, 6.37, -12.424], [-1.497, 1.835, -12.515], [-0.002, 3.751, -12.04], [-3.827, 6.616, -11.936], [4.603, 5.684, -11.446], [-4.217, 3.69, -11.726], [-0.141, 9.708, -11.475], [1.806, 8.175, -10.627], [-1.882, 4.26, -10.462], [-5.601, 7.758, -10.419], [-3.116, 9.052, -10.673], [-1.854, 6.844, -10.093], [2.317, 5.393, -9.915], [5.89, 7.396, -9.838], [7.935, 6.06, -9.993], [-4.337, 5.509, -9.769], [0.074, 4.438, -8.221], [1.912, 8.428, -8.109], [-1.969, 8.484, -8.02], [1.996, 2.886, -7.973], [4.006, 4.284, -8.111], [-1.869, 2.988, -7.805], [-0.009, 10.012, -8.078], [-4.062, 4.167, -7.85], [-4.01, 5.671, -6.015], [2.005, 7.088, -6.015], [0.0, 0.0, -6.015], [-2.005, 7.088, -6.015], [0.0, 5.671, -6.015], [-2.005, 1.418, -6.015], [4.01, 5.671, -6.015], [2.005, 1.418, -6.015], [-2.005, 8.506, -4.01], [-4.01, 4.253, -4.01], [2.005, 2.835, -4.01], [0.0, 9.924, -4.01], [2.005, 8.506, -4.01], [0.0, 4.253, -4.01], [-2.005, 2.835, -4.01], [4.01, 4.253, -4.01], [-8.019, 5.671, -2.005], [-2.005, 7.088, -2.005], [4.01, 5.671, -2.005], [2.005, 1.418, -2.005], [-4.01, 5.671, -2.005], [2.005, 7.088, -2.005], [0.0, 5.671, -2.005], [6.015, 7.088, -2.005], [2.005, 2.835, 0.0], [0.0, 9.924, 0.0], [-2.005, 2.835, 0.0], [4.01, 4.253, 0.0], [-2.005, 8.506, 0.0], [-4.01, 4.253, 0.0], [2.005, 8.506, 0.0], [0.0, 4.253, 0.0], [4.01, 5.671, 2.005], [-6.015, 7.088, 2.005], [0.0, 5.671, 2.005], [-2.005, 1.418, 2.005], [0.0, 0.0, 2.005], [-2.005, 7.088, 2.005], [-4.01, 5.671, 2.005], [2.005, 7.088, 2.005], [-2.005, 2.835, 4.01], [4.01, 4.253, 4.01], [2.005, 8.506, 4.01], [0.0, 4.253, 4.01], [2.005, 2.835, 4.01], [0.0, 9.924, 4.01], [-2.005, 8.506, 4.01], [-4.01, 4.253, 4.01], [0.0, 5.671, 6.015], [-2.005, 1.418, 6.015], [-4.01, 5.671, 6.015], [2.005, 7.088, 6.015], [4.01, 5.671, 6.015], [-6.015, 7.088, 6.015], [0.0, 0.0, 6.015], [-2.005, 7.088, 6.015], [0.004, 9.877, 7.954], [4.01, 4.225, 8.008], [-0.003, 4.276, 8.03], [-4.013, 4.256, 8.066], [1.984, 2.838, 7.98], [-2.001, 2.862, 8.04], [2.022, 8.481, 8.035], [-2.014, 8.479, 8.046], [-0.035, 11.398, 9.821], [4.052, 5.681, 9.936], [-3.986, 5.693, 10.048], [-6.024, 7.123, 9.977], [-0.078, 5.579, 10.105], [1.988, 7.017, 10.054], [6.028, 7.149, 10.168], [-2.005, 7.131, 10.167], [-0.098, 9.927, 11.715], [1.905, 3.127, 11.826], [-0.496, 4.114, 12.04], [-3.772, 4.0, 12.065], [1.762, 8.489, 12.05], [3.988, 4.62, 12.195], [-2.015, 8.558, 12.312], [4.015, 7.244, 12.566], [-1.354, 1.696, 12.704], [-2.805, 6.088, 13.182], [-5.484, 6.528, 13.22], [0.255, 11.347, 13.626], [-4.19, 8.468, 13.968], [-0.117, 5.606, 14.072], [-2.198, 3.613, 14.236], [0.766, 2.93, 14.229], [1.276, 7.667, 14.348], [2.629, 5.258, 14.518], [-5.006, 4.237, 14.548], [3.842, 7.506, 15.135], [-1.405, 7.8, 15.229], [6.275, 6.351, 15.388], [0.483, 9.933, 15.638], [-3.032, 5.509, 15.803], [-5.549, 6.924, 15.774], [4.744, 4.101, 15.774], [-0.6, 2.846, 16.29], [-0.442, 5.373, 16.65], [2.177, 3.608, 16.8], [-3.017, 3.14, 17.005], [1.603, 7.913, 16.933], [3.891, 6.007, 17.24], [-3.262, 7.571, 17.252], [0.363, 0.786, 17.336], [-5.158, 4.912, 17.33], [-1.389, 9.794, 17.425], [-0.757, 7.425, 18.5], [1.615, 5.719, 18.656], [5.985, 6.485, 18.769], [-0.197, 3.256, 18.794], [-5.532, 7.223, 18.773], [-2.619, 5.169, 18.754], [4.123, 3.958, 18.903], [3.336, 8.198, 18.947], [0.825, 9.879, 18.838], [-2.394, 2.955, 20.325], [-0.554, 5.444, 20.344], [1.187, 7.845, 20.4], [0.27, 0.985, 20.288], [1.968, 3.604, 20.322], [3.827, 6.082, 20.439], [-5.004, 4.818, 20.292], [-3.212, 7.336, 20.232], [-1.523, 9.849, 20.313], [6.108, 6.395, 22.042], [-0.138, 3.203, 22.045], [1.641, 5.719, 22.147], [0.699, 10.14, 21.988], [-5.506, 7.009, 21.918], [4.285, 3.838, 21.984], [3.46, 8.295, 22.07], [-2.875, 5.148, 21.99], [-1.082, 7.681, 22.016]]}, "structure_relaxed_in_r2scan": {"lattice_angstrom": [[8.019, 5.671, 0.0], [-8.019, 5.671, 0.0], [0.047, -0.998, 40.217]], "species": ["Pd", "Pd", "Pd", "Pd", "Pd", "Pd", "Pd", "Pd", "Pd", "Ti", "Ti", "Ti", "Ti", "Ti", "Ti", "Ti", "Ti", "Ti", "As", "As", "As", "Ti", "Ti", "Ti", "Ti", "Ti", "Ti", "Ti", "As", "Ga", "As", "Ti", "As", "Ga", "Ga", "Ga", "Ti", "As", "Ti", "As", "Ga", "As", "Ga", "Ga", "As", "Ga", "Ga", "Ga", "As", "Ga", "As", "As", "Ga", "As", "Ga", "As", "Ga", "As", "Ga", "As", "Ga", "As", "Ga", "As", "Ga", "As", "Ga", "As", "Ga", "As", "Ga", "As", "Ga", "As", "Ga", "As", "Ga", "As", "Ga", "As", "Ga", "As", "Ga", "As", "Ga", "As", "Ga", "As", "Ga", "As", "Ga", "As", "Ga", "As", "Ga", "As", "Ga", "As", "Ga", "As", "Ga", "As", "Ga", "As", "Ga", "As", "Ga", "As", "As", "As", "As", "As", "Ga", "Ga", "Ga", "Ga", "Ga", "Ga", "Ga", "As", "Ga", "As", "As", "As", "As", "Ga", "Ga", "As", "Ga", "As", "Ga", "Ti", "Ga", "Ti", "As", "Ga", "Ti", "As", "Ti", "Ti", "Pd", "Ti", "Ti", "As", "Ti", "Ti", "Ga", "As", "Ga", "As", "As", "Ti", "Ti", "Ti", "Ti", "Ti", "Ti", "Ti", "Ti", "Ti", "Pd", "Pd", "Pd", "Pd", "Pd", "Pd", "Pd", "Pd", "Pd", "Ti", "Ti", "Ti", "Ti", "Ti", "Ti", "Ti", "Ti", "Ti", "Ti", "Ti", "Ti", "Ti", "Ti", "Ti", "Ti", "Ti", "Ti"], "cartesian_positions_angstrom": [[-0.699, 6.5, -16.889], [-5.224, 5.99, -16.788], [-3.38, 8.399, -16.742], [0.31, 2.068, -16.749], [2.123, 4.476, -16.64], [1.07, 9.093, -16.602], [3.975, 6.91, -16.494], [-2.213, 3.946, -16.539], [6.442, 5.153, -16.494], [3.448, 9.168, -15.251], [0.634, 11.314, -15.081], [-0.993, 8.546, -15.055], [-3.109, 6.33, -15.016], [1.59, 6.752, -14.99], [6.127, 7.385, -14.928], [4.119, 4.864, -14.83], [-5.37, 7.899, -14.681], [0.393, 3.479, -14.506], [-0.725, 5.807, -14.535], [-5.155, 5.459, -13.721], [-3.11, 8.477, -13.455], [-2.316, 4.141, -13.446], [1.268, 9.062, -13.321], [-1.363, 10.637, -13.225], [3.788, 7.27, -13.322], [-7.102, 6.726, -12.521], [-1.016, 7.368, -12.445], [2.463, 3.665, -12.263], [1.405, 6.42, -12.425], [-1.704, 1.826, -12.218], [-0.101, 3.687, -11.954], [-3.914, 6.697, -11.891], [4.408, 5.316, -12.021], [-4.352, 3.848, -11.731], [-0.235, 9.549, -11.167], [1.851, 8.112, -10.638], [-2.081, 4.232, -10.412], [-5.886, 7.487, -10.247], [-2.94, 9.083, -10.63], [-1.925, 6.794, -10.059], [2.142, 5.219, -9.956], [5.562, 7.234, -9.756], [7.738, 6.153, -10.033], [-4.327, 5.585, -9.669], [0.082, 4.464, -8.178], [1.938, 8.416, -8.136], [-1.963, 8.488, -8.012], [1.99, 2.893, -7.944], [4.005, 4.312, -8.16], [-1.804, 2.93, -7.882], [0.007, 10.009, -8.097], [-4.027, 4.137, -7.835], [-4.01, 5.671, -6.015], [2.005, 7.088, -6.015], [0.0, 0.0, -6.015], [-2.005, 7.088, -6.015], [0.0, 5.671, -6.015], [-2.005, 1.418, -6.015], [4.01, 5.671, -6.015], [2.005, 1.418, -6.015], [-2.005, 8.506, -4.01], [-4.01, 4.253, -4.01], [2.005, 2.835, -4.01], [0.0, 9.924, -4.01], [2.005, 8.506, -4.01], [0.0, 4.253, -4.01], [-2.005, 2.835, -4.01], [4.01, 4.253, -4.01], [-8.019, 5.671, -2.005], [-2.005, 7.088, -2.005], [4.01, 5.671, -2.005], [2.005, 1.418, -2.005], [-4.01, 5.671, -2.005], [2.005, 7.088, -2.005], [0.0, 5.671, -2.005], [6.015, 7.088, -2.005], [2.005, 2.835, 0.0], [0.0, 9.924, 0.0], [-2.005, 2.835, 0.0], [4.01, 4.253, 0.0], [-2.005, 8.506, 0.0], [-4.01, 4.253, 0.0], [2.005, 8.506, 0.0], [0.0, 4.253, 0.0], [4.01, 5.671, 2.005], [-6.015, 7.088, 2.005], [0.0, 5.671, 2.005], [-2.005, 1.418, 2.005], [0.0, 0.0, 2.005], [-2.005, 7.088, 2.005], [-4.01, 5.671, 2.005], [2.005, 7.088, 2.005], [-2.005, 2.835, 4.01], [4.01, 4.253, 4.01], [2.005, 8.506, 4.01], [0.0, 4.253, 4.01], [2.005, 2.835, 4.01], [0.0, 9.924, 4.01], [-2.005, 8.506, 4.01], [-4.01, 4.253, 4.01], [0.0, 5.671, 6.015], [-2.005, 1.418, 6.015], [-4.01, 5.671, 6.015], [2.005, 7.088, 6.015], [4.01, 5.671, 6.015], [-6.015, 7.088, 6.015], [0.0, 0.0, 6.015], [-2.005, 7.088, 6.015], [-0.002, 9.878, 7.945], [4.009, 4.222, 7.998], [-0.018, 4.274, 8.017], [-4.015, 4.251, 8.044], [1.977, 2.842, 7.984], [-2.011, 2.842, 8.061], [2.018, 8.48, 8.05], [-2.015, 8.473, 8.058], [-0.045, 11.383, 9.835], [4.033, 5.666, 9.941], [-3.995, 5.67, 10.056], [-6.021, 7.111, 9.962], [-0.09, 5.583, 10.109], [1.983, 7.023, 10.059], [6.017, 7.141, 10.174], [-2.027, 7.143, 10.172], [-0.094, 9.888, 11.716], [1.961, 3.116, 11.81], [-0.42, 4.075, 12.01], [-3.714, 3.973, 12.072], [1.764, 8.456, 12.101], [3.966, 4.612, 12.222], [-2.054, 8.597, 12.364], [4.017, 7.222, 12.509], [-1.358, 1.701, 12.754], [-2.712, 6.09, 13.044], [-5.402, 6.428, 13.132], [0.272, 11.336, 13.6], [-4.232, 8.419, 14.012], [-0.122, 5.595, 14.048], [-2.157, 3.684, 14.221], [0.802, 2.955, 14.163], [1.197, 7.699, 14.407], [2.656, 5.332, 14.548], [-5.019, 4.206, 14.542], [3.937, 7.533, 15.106], [-1.423, 7.855, 15.224], [6.36, 6.359, 15.408], [0.527, 10.031, 15.718], [-3.032, 5.592, 15.691], [-5.696, 6.848, 15.701], [4.768, 4.111, 15.762], [-0.522, 2.871, 16.287], [-0.457, 5.425, 16.656], [2.19, 3.569, 16.758], [-2.96, 3.23, 16.944], [1.791, 7.952, 16.914], [3.912, 6.051, 17.201], [-3.236, 7.559, 17.255], [0.291, 0.808, 17.479], [-5.066, 5.01, 17.319], [-1.404, 9.778, 17.473], [-0.733, 7.416, 18.527], [1.609, 5.717, 18.562], [5.951, 6.621, 18.734], [-0.162, 3.333, 18.813], [-5.543, 7.335, 18.794], [-2.562, 5.128, 18.783], [4.06, 4.034, 18.808], [3.441, 8.299, 18.948], [0.906, 9.811, 18.744], [-2.35, 2.994, 20.375], [-0.508, 5.504, 20.354], [1.244, 7.89, 20.38], [0.284, 1.039, 20.302], [2.023, 3.683, 20.339], [3.886, 6.142, 20.42], [-5.01, 4.89, 20.271], [-3.213, 7.392, 20.205], [-1.508, 9.908, 20.273], [6.125, 6.434, 22.067], [-0.088, 3.268, 22.028], [1.702, 5.815, 22.168], [0.713, 10.19, 21.946], [-5.49, 7.086, 21.938], [4.329, 3.894, 22.0], [3.48, 8.355, 22.073], [-2.848, 5.205, 21.995], [-1.071, 7.724, 22.001]]}}, {"contact_face": "(001)", "contact_strains_percent": [5.6, -0.5], "area_angstrom2": 91.0, "formula": "As51Ga49Pd27Ti64", "electron_barrier_eV": 0.32, "hole_barrier_eV": 0.91, "interface_energy_J_per_m2": 0.26, "k_mesh": [4, 2, 1], "largest_force_eV_per_angstrom": 0.104, "relaxation_settled": true, "thickest_mixed_layer_angstrom": 1.8, "contact_atoms": 91, "contact_atoms_over_3.6_angstrom_from_the_semiconductors": 50, "structure_from_the_learned_potential": {"lattice_angstrom": [[4.01, 5.671, 0.0], [-12.029, 5.671, 0.0], [-1.85, 4.487, 40.886]], "species": ["Ti", "Ti", "Ti", "Ti", "Ti", "Ti", "Ti", "Ti", "Ti", "Pd", "Pd", "Pd", "Pd", "Pd", "Pd", "Pd", "Pd", "Pd", "Ti", "Ga", "Ga", "Ti", "Ti", "Ti", "Ga", "Ti", "Ga", "Ti", "Ti", "Ti", "Ti", "Ti", "As", "Ti", "As", "As", "As", "As", "As", "As", "As", "Ga", "Ga", "Ga", "Ga", "Ga", "Ga", "Ga", "Ga", "As", "As", "As", "As", "Ga", "As", "Ga", "As", "Ga", "As", "Ga", "As", "Ga", "As", "Ga", "As", "Ga", "As", "Ga", "As", "Ga", "As", "Ga", "As", "Ga", "As", "Ga", "As", "Ga", "As", "Ga", "As", "Ga", "As", "Ga", "As", "Ga", "As", "Ga", "As", "Ga", "As", "Ga", "As", "Ga", "As", "Ga", "As", "Ga", "As", "Ga", "As", "Ga", "As", "Ga", "As", "Ga", "As", "Ga", "As", "As", "As", "As", "As", "Ga", "Ga", "Ga", "Ga", "Ga", "Ga", "Ga", "Ga", "As", "As", "As", "As", "Ti", "As", "As", "Ti", "Ti", "Ti", "Ti", "Ti", "Ti", "Ti", "Ga", "As", "Ti", "Ti", "Ti", "Ti", "Ti", "Ti", "Ti", "Ti", "Ti", "Pd", "Pd", "Pd", "Pd", "Pd", "Pd", "Pd", "Pd", "Pd", "Ti", "Ti", "Ti", "Ti", "Ti", "Ti", "Ti", "Ti", "Ti", "Ti", "Ti", "Ti", "Ti", "Ti", "Ti", "Ti", "Ti", "Ti", "Pd", "Pd", "Pd", "Pd", "Pd", "Pd", "Pd", "Pd", "Pd", "Ti", "Ti", "Ti", "Ti", "Ti", "Ti", "Ti", "Ti", "Ti"], "cartesian_positions_angstrom": [[2.227, 5.645, -17.094], [-1.423, 3.174, -17.07], [-4.493, 3.799, -17.027], [-7.757, 4.402, -17.018], [-0.873, 6.294, -17.017], [-10.329, 8.14, -17.071], [-4.157, 7.011, -16.976], [-6.872, 10.638, -17.014], [-7.324, 7.44, -16.989], [0.537, 4.325, -15.659], [-0.135, 1.365, -15.59], [-2.25, 8.261, -15.53], [-8.652, 9.264, -15.503], [-2.717, 5.24, -15.472], [-5.788, 5.575, -15.441], [-5.71, 8.8, -15.431], [-3.008, 1.819, -15.448], [-9.319, 6.184, -15.418], [-7.738, 4.258, -14.126], [-0.905, 6.54, -14.067], [-7.495, 7.11, -14.003], [-4.324, 3.795, -14.019], [-1.246, 3.432, -13.996], [2.126, 5.542, -13.955], [-4.099, 6.926, -13.905], [-9.858, 8.61, -13.109], [-0.006, 1.406, -13.002], [-9.62, 5.917, -12.579], [-5.907, 8.632, -12.568], [-2.277, 8.243, -12.38], [-2.987, 1.905, -12.324], [-5.981, 5.607, -12.304], [0.308, 4.753, -12.291], [-2.347, 5.274, -12.239], [-7.945, 10.254, -12.248], [-8.012, 4.19, -11.562], [-4.293, 3.866, -11.446], [-10.038, 7.353, -10.315], [-6.0, 7.298, -10.202], [-2.04, 7.004, -10.117], [-1.957, 1.484, -10.038], [-7.974, 11.406, -10.035], [0.062, 5.669, -9.939], [-8.037, 5.98, -9.837], [-4.108, 5.744, -9.774], [-9.98, 8.518, -8.066], [-2.046, 8.463, -8.036], [-2.014, 2.815, -8.015], [-6.0, 8.545, -8.012], [-7.98, 9.959, -8.055], [-8.011, 4.295, -8.032], [0.007, 4.211, -8.009], [-4.054, 4.189, -7.939], [-8.019, 5.671, -6.015], [-6.015, 7.088, -6.015], [-4.01, 5.671, -6.015], [-2.005, 7.088, -6.015], [0.0, 0.0, -6.015], [-10.024, 7.088, -6.015], [0.0, 5.671, -6.015], [-2.005, 1.418, -6.015], [-6.015, 8.506, -4.01], [-8.019, 4.253, -4.01], [-6.015, 2.835, -4.01], [-4.01, 4.253, -4.01], [2.005, 2.835, -4.01], [-8.019, 9.924, -4.01], [-2.005, 2.835, -4.01], [0.0, 4.253, -4.01], [-8.019, 5.671, -2.005], [-6.015, 7.088, -2.005], [-4.01, 5.671, -2.005], [-2.005, 7.088, -2.005], [-12.029, 5.671, -2.005], [-10.024, 7.088, -2.005], [0.0, 5.671, -2.005], [-2.005, 1.418, -2.005], [-6.015, 8.506, 0.0], [-8.019, 4.253, 0.0], [-6.015, 2.835, 0.0], [-4.01, 4.253, 0.0], [2.005, 2.835, 0.0], [-8.019, 9.924, 0.0], [-2.005, 2.835, 0.0], [0.0, 4.253, 0.0], [-8.019, 5.671, 2.005], [-6.015, 7.088, 2.005], [-4.01, 5.671, 2.005], [-2.005, 7.088, 2.005], [0.0, 0.0, 2.005], [-10.024, 7.088, 2.005], [0.0, 5.671, 2.005], [-2.005, 1.418, 2.005], [-6.015, 8.506, 4.01], [-8.019, 4.253, 4.01], [-6.015, 2.835, 4.01], [-4.01, 4.253, 4.01], [-10.024, 8.506, 4.01], [-8.019, 9.924, 4.01], [-2.005, 2.835, 4.01], [0.0, 4.253, 4.01], [-8.019, 5.671, 6.015], [-6.015, 7.088, 6.015], [-4.01, 5.671, 6.015], [-2.005, 7.088, 6.015], [0.0, 0.0, 6.015], [-10.024, 7.088, 6.015], [0.0, 5.671, 6.015], [-2.005, 1.418, 6.015], [-0.032, 4.163, 7.975], [-3.985, 4.289, 8.016], [-8.058, 9.925, 8.037], [-7.964, 4.312, 8.051], [-6.017, 8.593, 7.957], [-1.974, 8.549, 7.995], [-10.024, 8.427, 8.056], [-2.021, 2.745, 8.091], [-4.022, 6.031, 9.737], [-0.122, 5.701, 9.835], [-7.754, 5.61, 10.155], [-8.08, 11.073, 10.216], [-9.997, 7.051, 10.155], [-1.997, 7.327, 10.178], [-6.078, 7.504, 10.187], [1.965, 6.94, 10.216], [-5.718, 10.154, 11.442], [-0.39, 3.809, 11.516], [-3.965, 4.404, 11.587], [-8.225, 7.333, 12.207], [0.772, 1.734, 12.394], [1.392, 5.299, 12.456], [-1.87, 5.723, 12.448], [-2.431, 2.585, 12.461], [-5.033, 6.604, 12.483], [-5.777, 3.026, 12.525], [-7.977, 10.256, 12.726], [-4.338, 9.07, 13.158], [-9.825, 5.709, 14.049], [-6.922, 5.33, 14.058], [-0.49, 3.835, 14.136], [-3.844, 4.489, 14.179], [-9.569, 8.822, 14.223], [-6.584, 8.336, 14.214], [-0.142, 6.989, 14.228], [-1.089, 0.832, 14.338], [-3.11, 7.312, 14.489], [-2.456, 2.712, 15.743], [-1.788, 5.505, 15.775], [0.876, 1.793, 15.787], [-5.606, 3.386, 15.771], [-5.237, 6.44, 15.793], [1.207, 5.071, 15.787], [-8.197, 6.952, 15.844], [-7.75, 10.22, 15.811], [-4.588, 9.484, 15.85], [-3.275, 7.599, 17.379], [-3.76, 4.536, 17.314], [-0.188, 7.016, 17.294], [-6.431, 8.288, 17.386], [-6.873, 5.125, 17.391], [-9.499, 8.87, 17.371], [-9.944, 5.679, 17.402], [-0.552, 3.735, 17.332], [2.946, 6.373, 17.369], [-4.608, 9.497, 19.062], [-5.067, 6.385, 19.036], [-5.507, 3.222, 19.006], [-7.752, 10.147, 19.074], [-8.184, 6.998, 19.073], [1.159, 5.092, 18.995], [0.736, 1.916, 19.038], [-1.924, 5.711, 18.977], [-2.415, 2.586, 18.98], [-9.962, 5.737, 20.646], [-6.399, 8.288, 20.645], [-6.831, 5.124, 20.62], [2.91, 6.338, 20.595], [-9.543, 8.871, 20.628], [-0.164, 6.985, 20.56], [-0.619, 3.793, 20.564], [-3.256, 7.635, 20.592], [-3.71, 4.485, 20.566], [-4.601, 9.575, 22.207], [-5.032, 6.389, 22.162], [-5.48, 3.224, 22.131], [-7.761, 10.144, 22.223], [-8.179, 7.014, 22.226], [1.124, 5.044, 22.15], [0.672, 1.914, 22.187], [-1.931, 5.722, 22.112], [-2.393, 2.534, 22.124]]}, "structure_relaxed_in_r2scan": {"lattice_angstrom": [[4.01, 5.671, 0.0], [-12.029, 5.671, 0.0], [-1.849, 4.512, 40.906]], "species": ["Ti", "Ti", "Ti", "Ti", "Ti", "Ti", "Ti", "Ti", "Ti", "Pd", "Pd", "Pd", "Pd", "Pd", "Pd", "Pd", "Pd", "Pd", "Ti", "Ga", "Ga", "Ti", "Ti", "Ti", "Ga", "Ti", "Ga", "Ti", "Ti", "Ti", "Ti", "Ti", "As", "Ti", "As", "As", "As", "As", "As", "As", "As", "Ga", "Ga", "Ga", "Ga", "Ga", "Ga", "Ga", "Ga", "As", "As", "As", "As", "Ga", "As", "Ga", "As", "Ga", "As", "Ga", "As", "Ga", "As", "Ga", "As", "Ga", "As", "Ga", "As", "Ga", "As", "Ga", "As", "Ga", "As", "Ga", "As", "Ga", "As", "Ga", "As", "Ga", "As", "Ga", "As", "Ga", "As", "Ga", "As", "Ga", "As", "Ga", "As", "Ga", "As", "Ga", "As", "Ga", "As", "Ga", "As", "Ga", "As", "Ga", "As", "Ga", "As", "Ga", "As", "As", "As", "As", "As", "Ga", "Ga", "Ga", "Ga", "Ga", "Ga", "Ga", "Ga", "As", "As", "As", "As", "Ti", "As", "As", "Ti", "Ti", "Ti", "Ti", "Ti", "Ti", "Ti", "Ga", "As", "Ti", "Ti", "Ti", "Ti", "Ti", "Ti", "Ti", "Ti", "Ti", "Pd", "Pd", "Pd", "Pd", "Pd", "Pd", "Pd", "Pd", "Pd", "Ti", "Ti", "Ti", "Ti", "Ti", "Ti", "Ti", "Ti", "Ti", "Ti", "Ti", "Ti", "Ti", "Ti", "Ti", "Ti", "Ti", "Ti", "Pd", "Pd", "Pd", "Pd", "Pd", "Pd", "Pd", "Pd", "Pd", "Ti", "Ti", "Ti", "Ti", "Ti", "Ti", "Ti", "Ti", "Ti"], "cartesian_positions_angstrom": [[2.196, 5.609, -17.107], [-1.429, 3.159, -17.07], [-4.513, 3.788, -17.03], [-7.739, 4.405, -17.023], [-0.9, 6.25, -16.998], [-10.32, 8.115, -17.081], [-4.163, 7.003, -16.97], [-6.855, 10.625, -17.008], [-7.308, 7.441, -16.991], [0.595, 4.273, -15.611], [-0.154, 1.311, -15.619], [-2.271, 8.225, -15.508], [-8.625, 9.258, -15.513], [-2.773, 5.267, -15.439], [-5.779, 5.604, -15.415], [-5.687, 8.765, -15.44], [-3.014, 1.786, -15.463], [-9.308, 6.196, -15.444], [-7.737, 4.247, -14.134], [-0.884, 6.514, -14.055], [-7.52, 7.154, -13.991], [-4.328, 3.771, -14.034], [-1.238, 3.43, -14.024], [2.166, 5.565, -13.917], [-4.116, 6.936, -13.842], [-9.806, 8.637, -13.087], [0.069, 1.435, -13.03], [-9.555, 5.9, -12.598], [-5.919, 8.63, -12.569], [-2.25, 8.227, -12.368], [-2.989, 1.938, -12.362], [-5.978, 5.614, -12.326], [0.316, 4.723, -12.274], [-2.332, 5.275, -12.244], [-7.914, 10.296, -12.24], [-7.989, 4.168, -11.546], [-4.288, 3.884, -11.449], [-10.059, 7.397, -10.32], [-6.033, 7.323, -10.183], [-2.072, 6.998, -10.061], [-1.987, 1.489, -10.045], [-7.974, 11.439, -10.029], [0.035, 5.659, -9.947], [-8.079, 5.989, -9.85], [-4.152, 5.76, -9.789], [-9.976, 8.517, -8.068], [-2.054, 8.472, -8.042], [-2.014, 2.818, -8.029], [-6.007, 8.547, -8.012], [-7.986, 9.967, -8.043], [-8.022, 4.308, -8.031], [0.008, 4.212, -7.993], [-4.058, 4.201, -7.944], [-8.019, 5.671, -6.015], [-6.015, 7.088, -6.015], [-4.01, 5.671, -6.015], [-2.005, 7.088, -6.015], [0.0, 0.0, -6.015], [-10.024, 7.088, -6.015], [0.0, 5.671, -6.015], [-2.005, 1.418, -6.015], [-6.015, 8.506, -4.01], [-8.019, 4.253, -4.01], [-6.015, 2.835, -4.01], [-4.01, 4.253, -4.01], [2.005, 2.835, -4.01], [-8.019, 9.924, -4.01], [-2.005, 2.835, -4.01], [0.0, 4.253, -4.01], [-8.019, 5.671, -2.005], [-6.015, 7.088, -2.005], [-4.01, 5.671, -2.005], [-2.005, 7.088, -2.005], [-12.029, 5.671, -2.005], [-10.024, 7.088, -2.005], [0.0, 5.671, -2.005], [-2.005, 1.418, -2.005], [-6.015, 8.506, 0.0], [-8.019, 4.253, 0.0], [-6.015, 2.835, 0.0], [-4.01, 4.253, 0.0], [2.005, 2.835, 0.0], [-8.019, 9.924, 0.0], [-2.005, 2.835, 0.0], [0.0, 4.253, 0.0], [-8.019, 5.671, 2.005], [-6.015, 7.088, 2.005], [-4.01, 5.671, 2.005], [-2.005, 7.088, 2.005], [0.0, 0.0, 2.005], [-10.024, 7.088, 2.005], [0.0, 5.671, 2.005], [-2.005, 1.418, 2.005], [-6.015, 8.506, 4.01], [-8.019, 4.253, 4.01], [-6.015, 2.835, 4.01], [-4.01, 4.253, 4.01], [-10.024, 8.506, 4.01], [-8.019, 9.924, 4.01], [-2.005, 2.835, 4.01], [0.0, 4.253, 4.01], [-8.019, 5.671, 6.015], [-6.015, 7.088, 6.015], [-4.01, 5.671, 6.015], [-2.005, 7.088, 6.015], [0.0, 0.0, 6.015], [-10.024, 7.088, 6.015], [0.0, 5.671, 6.015], [-2.005, 1.418, 6.015], [-0.02, 4.157, 7.97], [-3.972, 4.293, 8.015], [-8.047, 9.916, 8.0], [-7.963, 4.316, 8.037], [-5.996, 8.587, 7.97], [-1.97, 8.562, 7.993], [-10.006, 8.416, 8.075], [-2.022, 2.736, 8.105], [-4.012, 6.037, 9.76], [-0.129, 5.688, 9.847], [-7.691, 5.586, 10.174], [-8.035, 11.079, 10.167], [-9.962, 7.043, 10.155], [-1.972, 7.333, 10.147], [-6.05, 7.5, 10.178], [1.981, 6.912, 10.18], [-5.728, 10.21, 11.448], [-0.423, 3.819, 11.516], [-3.941, 4.396, 11.584], [-8.256, 7.339, 12.253], [0.782, 1.766, 12.393], [1.375, 5.292, 12.476], [-1.865, 5.766, 12.458], [-2.424, 2.537, 12.483], [-5.066, 6.566, 12.508], [-5.766, 3.012, 12.534], [-7.993, 10.257, 12.702], [-4.328, 9.043, 13.071], [-9.914, 5.712, 14.055], [-6.968, 5.288, 14.074], [-0.514, 3.841, 14.138], [-3.798, 4.48, 14.187], [-9.541, 8.841, 14.234], [-6.564, 8.38, 14.192], [-0.141, 7.006, 14.257], [-1.061, 0.766, 14.336], [-3.134, 7.356, 14.503], [-2.386, 2.636, 15.76], [-1.805, 5.521, 15.766], [0.783, 1.932, 15.794], [-5.609, 3.392, 15.756], [-5.254, 6.395, 15.746], [1.177, 5.084, 15.782], [-8.207, 6.968, 15.753], [-7.717, 10.178, 15.857], [-4.636, 9.552, 15.881], [-3.306, 7.63, 17.373], [-3.762, 4.503, 17.325], [-0.2, 7.03, 17.319], [-6.423, 8.273, 17.377], [-6.878, 5.126, 17.385], [-9.508, 8.898, 17.393], [-9.973, 5.75, 17.395], [-0.574, 3.798, 17.383], [2.95, 6.357, 17.393], [-4.632, 9.526, 19.05], [-5.074, 6.369, 19.022], [-5.521, 3.225, 19.013], [-7.737, 10.144, 19.072], [-8.187, 7.009, 19.062], [1.16, 5.109, 19.016], [0.725, 1.952, 19.051], [-1.956, 5.74, 18.992], [-2.42, 2.591, 19.002], [-9.962, 5.762, 20.643], [-6.383, 8.257, 20.648], [-6.847, 5.129, 20.627], [2.933, 6.345, 20.599], [-9.526, 8.875, 20.64], [-0.161, 6.964, 20.576], [-0.63, 3.832, 20.585], [-3.318, 7.665, 20.598], [-3.729, 4.485, 20.583], [-4.625, 9.592, 22.232], [-5.049, 6.385, 22.207], [-5.503, 3.213, 22.157], [-7.745, 10.158, 22.239], [-8.181, 7.021, 22.253], [1.143, 5.057, 22.185], [0.678, 1.943, 22.217], [-1.946, 5.736, 22.146], [-2.386, 2.543, 22.147]]}}, {"contact_face": "(001)", "contact_strains_percent": [2.2, -3.6], "area_angstrom2": 113.7, "formula": "As71Ga70Pd36Ti75", "electron_barrier_eV": 0.45, "hole_barrier_eV": 0.78, "interface_energy_J_per_m2": 0.34, "k_mesh": [4, 2, 1], "largest_force_eV_per_angstrom": 0.088, "relaxation_settled": true, "thickest_mixed_layer_angstrom": 4.0, "contact_atoms": 111, "contact_atoms_over_3.6_angstrom_from_the_semiconductors": 61, "structure_from_the_learned_potential": {"lattice_angstrom": [[-8.019, 5.671, 0.0], [-4.01, -11.341, 0.0], [-0.737, -5.745, 43.526]], "species": ["Pd", "Pd", "Pd", "Pd", "Pd", "Pd", "Pd", "Pd", "Pd", "Pd", "Pd", "Pd", "Ga", "Ti", "Ti", "Ti", "Ti", "Ti", "Ti", "Ti", "Ti", "Ti", "Ti", "As", "Ti", "Ga", "Ga", "As", "As", "Ga", "Ga", "As", "Ti", "As", "Ti", "As", "As", "As", "As", "As", "Ga", "Ga", "Ga", "As", "Ga", "Ga", "Ga", "Ga", "Ga", "Ga", "As", "As", "Ga", "As", "As", "As", "Ga", "As", "Ga", "As", "Ga", "As", "Ga", "As", "Ga", "As", "Ga", "As", "Ga", "As", "Ga", "As", "Ga", "As", "Ga", "As", "Ga", "As", "Ga", "As", "Ga", "As", "Ga", "As", "Ga", "As", "Ga", "As", "Ga", "As", "Ga", "As", "Ga", "As", "Ga", "As", "Ga", "As", "Ga", "As", "Ga", "As", "Ga", "As", "Ga", "As", "Ga", "As", "Ga", "As", "Ga", "As", "Ga", "As", "Ga", "As", "Ga", "As", "Ga", "As", "Ga", "As", "Ga", "As", "Ga", "As", "As", "As", "As", "As", "As", "Ga", "Ga", "Ga", "Ga", "Ga", "Ga", "Ga", "Ga", "Ga", "As", "As", "As", "As", "Ga", "As", "Ga", "Ga", "As", "Ga", "As", "As", "Ga", "As", "Ti", "Ga", "Ti", "As", "As", "As", "Ti", "Ga", "As", "As", "Ga", "Ga", "Ga", "Ga", "Ti", "Ti", "Ti", "Ti", "Ti", "Ti", "Ti", "Ti", "Ti", "Ti", "Ti", "As", "Pd", "Pd", "Pd", "Pd", "Pd", "Pd", "Pd", "Pd", "Pd", "Pd", "Pd", "Pd", "Ti", "Ti", "Ti", "Ti", "Ti", "Ti", "Ti", "Ti", "Ti", "Ti", "Ti", "Ti", "Ti", "Ti", "Ti", "Ti", "Ti", "Ti", "Ti", "Ti", "Ti", "Ti", "Ti", "Ti", "Pd", "Pd", "Pd", "Pd", "Pd", "Pd", "Pd", "Pd", "Pd", "Pd", "Pd", "Pd", "Ti", "Ti", "Ti", "Ti", "Ti", "Ti", "Ti", "Ti", "Ti", "Ti", "Ti", "Ti", "Ti", "Ti", "Ti", "Ti", "Ti", "Ti", "Ti", "Ti", "Ti", "Ti", "Ti", "Ti"], "cartesian_positions_angstrom": [[-5.196, -1.784, -16.058], [-7.285, -7.434, -16.04], [-8.036, -0.897, -16.013], [-0.86, -0.118, -16.005], [-4.186, 1.018, -16.012], [-3.819, -8.376, -15.961], [-9.125, -3.653, -15.848], [-2.867, -5.627, -15.929], [-1.777, -2.832, -15.822], [-6.877, 1.903, -15.782], [-10.055, -6.569, -15.882], [-6.291, -4.64, -15.81], [-6.001, -9.429, -14.823], [-8.767, 0.887, -14.183], [-8.313, -5.511, -14.162], [-11.313, -4.574, -14.168], [-7.79, 3.765, -14.1], [-7.268, -2.557, -14.105], [-10.132, -1.658, -14.022], [-5.558, -6.858, -14.036], [-5.854, -0.051, -14.007], [-4.683, 2.782, -13.969], [-2.63, -0.842, -13.917], [-4.733, -2.412, -13.642], [-3.608, -4.742, -13.586], [-6.256, -4.569, -12.644], [-9.284, -3.723, -12.522], [-4.018, 0.695, -12.438], [-7.981, -0.779, -12.424], [-1.611, -3.13, -12.431], [-6.798, 2.15, -12.378], [-0.582, -0.194, -12.323], [-5.898, -9.155, -12.271], [-7.527, -7.058, -12.169], [-10.058, -6.368, -12.123], [-3.861, -7.163, -12.155], [-2.009, -4.155, -10.142], [-9.848, -4.345, -10.131], [-5.955, -4.358, -10.124], [-6.181, 1.574, -9.991], [-3.936, -5.729, -10.092], [-8.071, 0.018, -10.037], [-4.058, 0.366, -9.914], [-1.958, 1.636, -9.814], [-7.877, -5.81, -9.905], [-8.051, 5.816, -9.884], [-6.007, -2.856, -8.092], [-2.06, -2.83, -8.056], [-9.977, -2.881, -8.03], [-6.093, 2.872, -7.955], [-4.045, -1.375, -8.121], [-8.015, -1.444, -8.075], [-5.953, -8.386, -7.854], [-3.914, -7.075, -8.034], [-8.071, 4.267, -8.006], [-8.033, -7.153, -7.928], [-4.01, 0.0, -6.015], [-6.015, -4.253, -6.015], [-8.019, -5.671, -6.015], [-6.015, 1.418, -6.015], [-4.01, -11.341, -6.015], [-2.005, -4.253, -6.015], [-4.01, -5.671, -6.015], [-2.005, 1.418, -6.015], [-8.019, 0.0, -6.015], [-10.024, -4.253, -6.015], [-6.015, -8.506, -4.01], [-4.01, -1.418, -4.01], [-6.015, -2.835, -4.01], [-8.019, -7.088, -4.01], [-10.024, -2.835, -4.01], [-8.019, 4.253, -4.01], [-2.005, -2.835, -4.01], [-4.01, -7.088, -4.01], [-6.015, 2.835, -4.01], [-8.019, -1.418, -4.01], [-4.01, -5.671, -2.005], [-2.005, 1.418, -2.005], [-4.01, 0.0, -2.005], [-6.015, -4.253, -2.005], [-8.019, 0.0, -2.005], [-10.024, -4.253, -2.005], [0.0, 0.0, -2.005], [-2.005, -4.253, -2.005], [-8.019, -5.671, -2.005], [-6.015, 1.418, -2.005], [-2.005, -2.835, 0.0], [-4.01, -7.088, 0.0], [-6.015, -8.506, 0.0], [-4.01, -1.418, 0.0], [-6.015, 2.835, 0.0], [-8.019, -1.418, 0.0], [-10.024, -2.835, 0.0], [-8.019, 4.253, 0.0], [-6.015, -2.835, 0.0], [-8.019, -7.088, 0.0], [0.0, 0.0, 2.005], [-2.005, -4.253, 2.005], [-4.01, -5.671, 2.005], [-6.015, -9.924, 2.005], [-8.019, -5.671, 2.005], [-6.015, 1.418, 2.005], [-8.019, 0.0, 2.005], [-10.024, -4.253, 2.005], [-4.01, 0.0, 2.005], [-6.015, -4.253, 2.005], [-10.024, -2.835, 4.01], [-8.019, 4.253, 4.01], [-2.005, -2.835, 4.01], [-4.01, -7.088, 4.01], [-6.015, -2.835, 4.01], [-8.019, -7.088, 4.01], [-6.015, 2.835, 4.01], [-8.019, -1.418, 4.01], [-6.015, -8.506, 4.01], [-4.01, -1.418, 4.01], [-8.019, 0.0, 6.015], [-10.024, -4.253, 6.015], [0.0, 0.0, 6.015], [-2.005, -4.253, 6.015], [-4.01, 0.0, 6.015], [-6.015, -4.253, 6.015], [-8.019, -5.671, 6.015], [-6.015, 1.418, 6.015], [-4.01, -5.671, 6.015], [-2.005, 1.418, 6.015], [-4.023, -1.468, 8.012], [-8.03, -7.049, 8.026], [-8.063, 4.274, 8.026], [-8.004, -1.435, 8.028], [-3.995, -7.109, 8.053], [-6.019, 2.907, 7.968], [-10.028, -2.835, 7.978], [-2.01, -2.87, 8.03], [-6.039, -8.502, 8.058], [-6.013, -2.923, 8.068], [-3.906, 0.06, 9.879], [-0.115, 0.171, 9.919], [-8.025, -5.608, 10.016], [-7.988, 0.011, 10.026], [-5.996, 1.419, 9.935], [-5.832, -4.488, 10.029], [-10.078, -4.177, 10.021], [-2.018, -4.246, 10.069], [-3.774, -5.983, 10.266], [-2.066, 1.622, 10.222], [-10.315, -2.293, 11.602], [-6.245, 2.952, 11.812], [-7.927, -1.605, 11.847], [-5.86, -2.901, 11.829], [-8.139, -7.096, 11.982], [-8.11, 4.458, 11.956], [-2.172, -2.694, 11.985], [-4.205, -1.081, 12.154], [-3.912, 1.597, 12.32], [-6.233, -7.6, 13.637], [-3.697, -6.57, 13.756], [-4.856, -4.298, 13.823], [-10.794, -3.265, 13.903], [-9.426, 0.325, 13.988], [-8.594, 2.812, 14.088], [-7.188, -1.204, 14.156], [-5.987, 2.013, 14.166], [-2.334, 1.007, 14.134], [-7.632, 5.433, 14.19], [-8.632, -6.337, 14.325], [-3.216, -2.188, 14.365], [-7.87, -3.742, 14.793], [-4.669, -0.047, 15.043], [-9.48, -1.757, 15.703], [-4.664, -9.024, 15.668], [-3.784, 2.66, 15.657], [-6.254, -5.774, 15.634], [-5.67, -2.708, 15.696], [-2.853, -4.326, 15.886], [-7.701, 0.834, 15.849], [-9.969, -4.727, 15.906], [-1.661, -0.81, 15.899], [-6.701, 3.766, 15.953], [-3.889, -6.657, 16.345], [-8.88, 2.794, 17.35], [-3.764, -1.866, 17.336], [-7.742, -3.773, 17.426], [-8.543, -6.568, 17.198], [-7.831, 5.72, 17.588], [-6.704, -0.993, 17.458], [-5.638, 1.726, 17.405], [-2.836, 0.946, 17.55], [-5.992, -7.638, 17.664], [-4.936, -4.539, 17.696], [-10.67, -2.974, 17.79], [-9.529, -0.007, 17.78], [-3.779, -6.6, 19.127], [-8.663, -1.972, 19.22], [-5.801, -2.783, 19.248], [-4.828, -9.464, 19.131], [-9.682, -4.852, 19.186], [-6.86, -5.643, 19.205], [-1.791, -0.98, 19.106], [-6.722, 3.736, 19.104], [-3.889, 2.872, 19.17], [-2.782, -3.749, 19.102], [-7.66, 0.948, 19.177], [-4.774, -0.047, 19.175], [-5.785, -7.572, 20.867], [-10.797, -2.868, 20.848], [-7.773, -3.815, 21.05], [-2.769, 0.934, 20.877], [-7.798, 5.632, 20.84], [-8.805, -6.65, 21.071], [-3.722, -1.907, 20.942], [-8.781, 2.836, 20.867], [-5.776, 1.89, 21.02], [-4.747, -4.734, 20.887], [-9.784, 0.008, 20.861], [-6.757, -0.936, 21.054], [-3.615, 2.779, 22.627], [-4.768, -9.469, 22.457], [-9.962, -4.708, 22.598], [-4.612, -0.023, 22.618], [-1.74, -0.934, 22.526], [-6.942, 3.84, 22.646], [-5.623, -2.884, 22.611], [-2.742, -3.801, 22.604], [-7.928, 0.991, 22.601], [-6.622, -5.758, 22.62], [-3.757, -6.654, 22.491], [-8.935, -1.877, 22.562], [-5.675, -7.649, 24.327], [-10.875, -2.839, 24.291], [-7.786, -3.803, 24.076], [-2.667, 0.914, 24.315], [-7.867, 5.729, 24.333], [-8.784, -6.628, 24.137], [-3.712, -1.885, 24.289], [-8.839, 2.882, 24.291], [-5.784, 1.884, 24.11], [-4.698, -4.807, 24.254], [-9.822, -0.045, 24.279], [-6.784, -0.951, 24.121], [-3.818, 2.811, 25.93], [-4.752, -9.476, 26.261], [-9.726, -4.727, 25.939], [-4.832, 0.049, 25.944], [-1.794, -0.939, 26.2], [-6.731, 3.767, 25.909], [-5.827, -2.855, 25.883], [-2.756, -3.799, 25.998], [-7.752, 0.921, 25.94], [-6.815, -5.661, 25.894], [-3.735, -6.646, 26.171], [-8.707, -1.993, 25.932]]}, "structure_relaxed_in_r2scan": {"lattice_angstrom": [[-8.019, 5.671, 0.0], [-4.01, -11.341, 0.0], [-0.72, -5.704, 43.453]], "species": ["Pd", "Pd", "Pd", "Pd", "Pd", "Pd", "Pd", "Pd", "Pd", "Pd", "Pd", "Pd", "Ga", "Ti", "Ti", "Ti", "Ti", "Ti", "Ti", "Ti", "Ti", "Ti", "Ti", "As", "Ti", "Ga", "Ga", "As", "As", "Ga", "Ga", "As", "Ti", "As", "Ti", "As", "As", "As", "As", "As", "Ga", "Ga", "Ga", "As", "Ga", "Ga", "Ga", "Ga", "Ga", "Ga", "As", "As", "Ga", "As", "As", "As", "Ga", "As", "Ga", "As", "Ga", "As", "Ga", "As", "Ga", "As", "Ga", "As", "Ga", "As", "Ga", "As", "Ga", "As", "Ga", "As", "Ga", "As", "Ga", "As", "Ga", "As", "Ga", "As", "Ga", "As", "Ga", "As", "Ga", "As", "Ga", "As", "Ga", "As", "Ga", "As", "Ga", "As", "Ga", "As", "Ga", "As", "Ga", "As", "Ga", "As", "Ga", "As", "Ga", "As", "Ga", "As", "Ga", "As", "Ga", "As", "Ga", "As", "Ga", "As", "Ga", "As", "Ga", "As", "Ga", "As", "As", "As", "As", "As", "As", "Ga", "Ga", "Ga", "Ga", "Ga", "Ga", "Ga", "Ga", "Ga", "As", "As", "As", "As", "Ga", "As", "Ga", "Ga", "As", "Ga", "As", "As", "Ga", "As", "Ti", "Ga", "Ti", "As", "As", "As", "Ti", "Ga", "As", "As", "Ga", "Ga", "Ga", "Ga", "Ti", "Ti", "Ti", "Ti", "Ti", "Ti", "Ti", "Ti", "Ti", "Ti", "Ti", "As", "Pd", "Pd", "Pd", "Pd", "Pd", "Pd", "Pd", "Pd", "Pd", "Pd", "Pd", "Pd", "Ti", "Ti", "Ti", "Ti", "Ti", "Ti", "Ti", "Ti", "Ti", "Ti", "Ti", "Ti", "Ti", "Ti", "Ti", "Ti", "Ti", "Ti", "Ti", "Ti", "Ti", "Ti", "Ti", "Ti", "Pd", "Pd", "Pd", "Pd", "Pd", "Pd", "Pd", "Pd", "Pd", "Pd", "Pd", "Pd", "Ti", "Ti", "Ti", "Ti", "Ti", "Ti", "Ti", "Ti", "Ti", "Ti", "Ti", "Ti", "Ti", "Ti", "Ti", "Ti", "Ti", "Ti", "Ti", "Ti", "Ti", "Ti", "Ti", "Ti"], "cartesian_positions_angstrom": [[-5.043, -1.902, -16.047], [-7.2, -7.477, -16.045], [-7.903, -0.918, -15.964], [-1.126, -0.194, -16.0], [-4.018, 0.898, -16.016], [-3.921, -8.314, -15.912], [-9.114, -3.645, -15.842], [-3.169, -5.598, -15.887], [-2.151, -2.876, -15.704], [-6.673, 1.844, -15.607], [-9.98, -6.675, -15.697], [-6.095, -4.678, -15.779], [-5.964, -9.431, -14.767], [-8.777, 0.864, -14.208], [-8.281, -5.464, -14.151], [-11.308, -4.561, -14.184], [-7.911, 3.764, -14.176], [-7.229, -2.6, -14.056], [-10.06, -1.608, -14.074], [-5.578, -6.822, -14.001], [-5.795, -0.153, -13.972], [-4.544, 2.72, -13.961], [-2.62, -0.754, -13.804], [-4.638, -2.45, -13.622], [-3.538, -4.801, -13.486], [-6.202, -4.549, -12.614], [-9.319, -3.662, -12.49], [-4.017, 0.721, -12.373], [-7.942, -0.775, -12.421], [-1.636, -3.114, -12.423], [-6.767, 2.177, -12.458], [-0.564, -0.173, -12.348], [-5.858, -9.093, -12.252], [-7.523, -7.034, -12.161], [-10.06, -6.356, -12.135], [-3.802, -7.247, -12.153], [-2.03, -4.16, -10.144], [-9.846, -4.313, -10.104], [-5.942, -4.356, -10.098], [-6.21, 1.607, -10.0], [-3.938, -5.757, -10.104], [-8.086, 0.029, -10.048], [-4.084, 0.367, -9.896], [-1.958, 1.592, -9.797], [-7.885, -5.791, -9.905], [-8.021, 5.812, -9.9], [-6.014, -2.862, -8.09], [-2.064, -2.832, -8.064], [-9.98, -2.866, -8.015], [-6.103, 2.877, -7.96], [-4.056, -1.377, -8.104], [-8.015, -1.433, -8.07], [-5.954, -8.389, -7.866], [-3.921, -7.07, -8.025], [-8.075, 4.271, -8.001], [-8.039, -7.152, -7.931], [-4.01, 0.0, -6.015], [-6.015, -4.253, -6.015], [-8.019, -5.671, -6.015], [-6.015, 1.418, -6.015], [-4.01, -11.341, -6.015], [-2.005, -4.253, -6.015], [-4.01, -5.671, -6.015], [-2.005, 1.418, -6.015], [-8.019, 0.0, -6.015], [-10.024, -4.253, -6.015], [-6.015, -8.506, -4.01], [-4.01, -1.418, -4.01], [-6.015, -2.835, -4.01], [-8.019, -7.088, -4.01], [-10.024, -2.835, -4.01], [-8.019, 4.253, -4.01], [-2.005, -2.835, -4.01], [-4.01, -7.088, -4.01], [-6.015, 2.835, -4.01], [-8.019, -1.418, -4.01], [-4.01, -5.671, -2.005], [-2.005, 1.418, -2.005], [-4.01, 0.0, -2.005], [-6.015, -4.253, -2.005], [-8.019, 0.0, -2.005], [-10.024, -4.253, -2.005], [0.0, 0.0, -2.005], [-2.005, -4.253, -2.005], [-8.019, -5.671, -2.005], [-6.015, 1.418, -2.005], [-2.005, -2.835, 0.0], [-4.01, -7.088, 0.0], [-6.015, -8.506, 0.0], [-4.01, -1.418, 0.0], [-6.015, 2.835, 0.0], [-8.019, -1.418, 0.0], [-10.024, -2.835, 0.0], [-8.019, 4.253, 0.0], [-6.015, -2.835, 0.0], [-8.019, -7.088, 0.0], [0.0, 0.0, 2.005], [-2.005, -4.253, 2.005], [-4.01, -5.671, 2.005], [-6.015, -9.924, 2.005], [-8.019, -5.671, 2.005], [-6.015, 1.418, 2.005], [-8.019, 0.0, 2.005], [-10.024, -4.253, 2.005], [-4.01, 0.0, 2.005], [-6.015, -4.253, 2.005], [-10.024, -2.835, 4.01], [-8.019, 4.253, 4.01], [-2.005, -2.835, 4.01], [-4.01, -7.088, 4.01], [-6.015, -2.835, 4.01], [-8.019, -7.088, 4.01], [-6.015, 2.835, 4.01], [-8.019, -1.418, 4.01], [-6.015, -8.506, 4.01], [-4.01, -1.418, 4.01], [-8.019, 0.0, 6.015], [-10.024, -4.253, 6.015], [0.0, 0.0, 6.015], [-2.005, -4.253, 6.015], [-4.01, 0.0, 6.015], [-6.015, -4.253, 6.015], [-8.019, -5.671, 6.015], [-6.015, 1.418, 6.015], [-4.01, -5.671, 6.015], [-2.005, 1.418, 6.015], [-4.005, -1.467, 8.009], [-8.025, -7.05, 8.011], [-8.058, 4.279, 8.029], [-8.006, -1.424, 8.023], [-3.996, -7.082, 8.068], [-6.018, 2.906, 7.978], [-10.038, -2.822, 7.978], [-1.997, -2.88, 8.043], [-6.025, -8.494, 8.06], [-6.012, -2.901, 8.061], [-3.886, 0.066, 9.876], [-0.13, 0.185, 9.92], [-8.034, -5.599, 9.999], [-7.963, 0.002, 10.046], [-5.979, 1.427, 9.941], [-5.836, -4.494, 9.969], [-10.08, -4.175, 10.015], [-2.019, -4.28, 10.063], [-3.82, -6.022, 10.366], [-2.07, 1.648, 10.221], [-10.263, -2.332, 11.656], [-6.226, 2.98, 11.813], [-7.889, -1.634, 11.855], [-5.829, -2.951, 11.806], [-8.133, -7.042, 11.978], [-8.097, 4.452, 11.945], [-2.151, -2.749, 11.986], [-4.236, -1.075, 12.154], [-3.944, 1.622, 12.312], [-6.234, -7.626, 13.581], [-3.662, -6.601, 13.68], [-4.882, -4.361, 13.785], [-10.726, -3.287, 13.953], [-9.417, 0.371, 13.965], [-8.599, 2.864, 14.114], [-7.162, -1.166, 14.166], [-5.952, 2.077, 14.202], [-2.368, 0.954, 14.106], [-7.619, 5.447, 14.201], [-8.64, -6.386, 14.35], [-3.239, -2.141, 14.299], [-7.861, -3.763, 14.822], [-4.732, -0.056, 15.045], [-9.447, -1.724, 15.693], [-4.7, -8.994, 15.563], [-3.721, 2.652, 15.64], [-6.237, -5.817, 15.577], [-5.658, -2.749, 15.695], [-2.895, -4.264, 15.806], [-7.701, 0.877, 15.86], [-9.947, -4.754, 15.962], [-1.703, -0.804, 15.884], [-6.707, 3.783, 16.0], [-3.863, -6.619, 16.284], [-8.969, 2.852, 17.322], [-3.747, -1.859, 17.269], [-7.703, -3.783, 17.442], [-8.438, -6.626, 17.246], [-7.988, 5.813, 17.518], [-6.661, -1.017, 17.424], [-5.576, 1.664, 17.366], [-2.804, 0.932, 17.575], [-5.867, -7.642, 17.69], [-4.898, -4.564, 17.675], [-10.868, -2.927, 17.742], [-9.613, 0.041, 17.738], [-3.782, -6.572, 19.179], [-8.715, -1.952, 19.095], [-5.761, -2.791, 19.205], [-4.844, -9.476, 19.234], [-9.759, -4.813, 19.097], [-6.819, -5.655, 19.173], [-1.8, -0.985, 19.172], [-6.759, 3.759, 19.039], [-3.84, 2.839, 19.133], [-2.787, -3.719, 19.16], [-7.69, 0.965, 19.084], [-4.745, -0.059, 19.164], [-5.803, -7.557, 20.902], [-10.772, -2.856, 20.845], [-7.794, -3.796, 20.893], [-2.798, 0.927, 20.928], [-7.775, 5.62, 20.859], [-8.819, -6.644, 20.919], [-3.753, -1.898, 20.993], [-8.744, 2.822, 20.872], [-5.791, 1.895, 20.896], [-4.769, -4.716, 20.916], [-9.748, 0.007, 20.845], [-6.78, -0.932, 20.904], [-3.807, 2.832, 22.578], [-4.741, -9.468, 22.502], [-9.815, -4.748, 22.524], [-4.83, 0.017, 22.581], [-1.705, -0.975, 22.565], [-6.788, 3.777, 22.603], [-5.806, -2.824, 22.571], [-2.686, -3.819, 22.586], [-7.788, 0.947, 22.575], [-6.785, -5.684, 22.56], [-3.715, -6.637, 22.517], [-8.796, -1.894, 22.51], [-5.761, -7.59, 24.199], [-10.777, -2.874, 24.189], [-7.804, -3.79, 24.165], [-2.764, 0.934, 24.176], [-7.78, 5.684, 24.24], [-8.784, -6.6, 24.231], [-3.777, -1.887, 24.204], [-8.765, 2.833, 24.252], [-5.804, 1.892, 24.232], [-4.748, -4.748, 24.168], [-9.743, -0.058, 24.242], [-6.806, -0.952, 24.234], [-3.764, 2.8, 25.929], [-4.771, -9.482, 25.955], [-9.788, -4.711, 26.039], [-4.797, 0.048, 25.955], [-1.816, -0.92, 25.965], [-6.748, 3.831, 25.973], [-5.785, -2.862, 25.907], [-2.738, -3.797, 25.905], [-7.784, 0.909, 26.035], [-6.76, -5.65, 25.919], [-3.75, -6.68, 25.903], [-8.758, -2.004, 26.03]]}}, {"contact_face": "(110)", "contact_strains_percent": [4.5, -0.1], "area_angstrom2": 68.2, "formula": "As38Ga33Pd19Ti41", "electron_barrier_eV": 0.34, "hole_barrier_eV": 0.88, "interface_energy_J_per_m2": 0.37, "rough_electron_barriers_at_the_semiconductors_upper_and_lower_faces_from_the_field_in_its_middle_eV": [0.45, 0.24], "depth_of_the_deepest_atom_whose_bonding_differs_from_the_bulks_angstrom": 4.1, "k_mesh": [6, 2, 1], "largest_force_eV_per_angstrom": 0.086, "relaxation_settled": true, "thickest_mixed_layer_angstrom": 2.2, "contact_atoms": 60, "contact_atoms_over_3.6_angstrom_from_the_semiconductors": 30, "structure_from_the_learned_potential": {"lattice_angstrom": [[0.0, 5.671, 0.0], [-12.029, 0.0, 0.0], [1.104, -1.428, 37.742]], "species": ["Pd", "Pd", "Ti", "Pd", "Ti", "Ti", "Ti", "Ti", "Ti", "As", "Pd", "Ti", "Ti", "Ti", "Ti", "Ti", "As", "As", "Ti", "As", "As", "As", "Ga", "Ga", "Ga", "Ga", "Ga", "Ga", "As", "As", "As", "Ga", "As", "Ga", "As", "Ga", "As", "Ga", "As", "Ga", "As", "Ga", "As", "Ga", "As", "Ga", "As", "Ga", "As", "Ga", "As", "Ga", "As", "Ga", "As", "Ga", "As", "Ga", "As", "Ga", "As", "Ga", "As", "Ga", "As", "Ga", "As", "Ga", "As", "Ga", "As", "Ga", "As", "As", "As", "Ga", "As", "Ga", "Ga", "Ga", "As", "As", "Ga", "Ga", "Pd", "As", "Ti", "Ti", "Ti", "As", "Ti", "Ti", "Pd", "Pd", "As", "Pd", "Ti", "Ti", "Ti", "Pd", "Ti", "Ti", "Ti", "Pd", "Ti", "Ti", "Ti", "Ti", "Ti", "Ti", "Pd", "Pd", "Pd", "Ti", "Ti", "Ti", "Ti", "Ti", "Ti", "Pd", "Pd", "Pd", "Ti", "Ti", "Ti", "Ti", "Ti", "Ti", "Pd", "Pd", "Pd"], "cartesian_positions_angstrom": [[-10.117, 1.218, -14.847], [-6.117, 4.829, -14.83], [-7.433, 1.688, -14.768], [-2.069, 3.17, -14.756], [-0.855, 0.641, -14.746], [-4.751, 2.256, -14.673], [-11.482, 3.872, -14.618], [-3.52, 5.424, -14.564], [-8.762, 4.303, -14.503], [-0.67, 2.241, -12.722], [-8.503, 1.995, -12.52], [-10.69, 0.351, -12.522], [-5.958, 0.431, -12.467], [-6.075, 3.177, -12.456], [-3.193, 1.747, -12.379], [-1.268, 4.96, -12.379], [-3.86, 4.461, -12.074], [-8.254, 4.674, -11.993], [-10.612, 3.413, -12.018], [-5.943, 1.672, -10.161], [-10.062, 1.618, -10.11], [-2.006, 1.284, -10.087], [-11.881, 5.488, -10.126], [-8.01, 0.285, -9.882], [-4.054, 5.701, -9.889], [-1.968, 2.769, -8.064], [-10.041, 2.884, -7.983], [-6.03, 2.882, -7.98], [-8.022, 4.304, -8.045], [-0.005, 4.26, -8.029], [-4.002, 4.198, -8.0], [0.0, 0.0, -6.015], [-2.005, 1.418, -6.015], [-8.019, 0.0, -6.015], [-10.024, 1.418, -6.015], [-4.01, 0.0, -6.015], [-6.015, 1.418, -6.015], [-10.024, 2.835, -4.01], [0.0, 4.253, -4.01], [-6.015, 2.835, -4.01], [-8.019, 4.253, -4.01], [-2.005, 2.835, -4.01], [-4.01, 4.253, -4.01], [-8.019, 0.0, -2.005], [-10.024, 1.418, -2.005], [-4.01, 0.0, -2.005], [-6.015, 1.418, -2.005], [0.0, 0.0, -2.005], [-2.005, 1.418, -2.005], [-6.015, 2.835, 0.0], [-8.019, 4.253, 0.0], [-2.005, 2.835, 0.0], [-4.01, 4.253, 0.0], [-10.024, 2.835, 0.0], [-12.029, 4.253, 0.0], [-4.01, 0.0, 2.005], [-6.015, 1.418, 2.005], [0.0, 0.0, 2.005], [-2.005, 1.418, 2.005], [-8.019, 0.0, 2.005], [-10.024, 1.418, 2.005], [-2.005, 2.835, 4.01], [-4.01, 4.253, 4.01], [-10.024, 2.835, 4.01], [-12.029, 4.253, 4.01], [-6.015, 2.835, 4.01], [-8.019, 4.253, 4.01], [0.0, 0.0, 6.015], [-2.005, 1.418, 6.015], [-8.019, 0.0, 6.015], [-10.024, 1.418, 6.015], [-4.01, 0.0, 6.015], [-6.015, 1.418, 6.015], [-11.958, 4.25, 7.949], [-8.059, 4.2, 7.976], [-1.959, 2.907, 7.927], [-4.051, 4.266, 8.118], [-6.05, 2.821, 8.027], [-10.037, 2.77, 8.071], [-8.162, 5.345, 10.094], [-1.78, 1.41, 9.936], [-6.248, 1.377, 10.012], [-4.065, 5.836, 10.167], [-0.228, 5.024, 10.213], [-2.706, 3.727, 10.455], [-10.201, 2.356, 10.596], [-0.338, 3.12, 12.111], [-8.185, 1.446, 12.074], [-1.93, 5.796, 12.197], [-6.886, 4.072, 12.195], [-5.271, 2.05, 12.284], [-9.482, 4.142, 12.241], [-11.134, 0.54, 12.241], [-4.428, 4.965, 12.539], [-2.822, 2.703, 12.688], [-0.914, 1.518, 14.389], [-6.378, 5.939, 14.327], [-10.371, 2.29, 14.297], [-11.696, 4.792, 14.376], [-9.099, 5.626, 14.376], [-7.645, 2.876, 14.409], [-3.654, 1.025, 14.599], [-2.346, 4.201, 14.605], [-5.041, 3.385, 14.738], [-4.382, 5.048, 16.678], [-8.411, 1.281, 16.571], [-0.361, 3.184, 16.564], [-5.714, 1.865, 16.646], [-9.671, 3.884, 16.515], [-1.638, 5.79, 16.652], [-7.047, 4.501, 16.569], [-11.033, 0.722, 16.536], [-3.036, 2.593, 16.718], [-6.408, 0.294, 18.791], [-10.385, 2.274, 18.714], [-2.343, 4.126, 18.787], [-7.672, 2.899, 18.713], [-11.668, 4.842, 18.74], [-3.663, 0.997, 18.799], [-9.043, 5.428, 18.727], [-1.008, 1.647, 18.776], [-5.016, 3.466, 18.781], [-8.378, 1.356, 20.908], [-0.349, 3.201, 20.885], [-4.353, 5.005, 20.894], [-9.668, 3.906, 20.896], [-1.657, 5.725, 20.95], [-5.654, 1.904, 20.888], [-11.014, 0.766, 20.895], [-2.974, 2.536, 20.95], [-7.017, 4.348, 20.923]]}, "structure_relaxed_in_r2scan": {"lattice_angstrom": [[0.0, 5.671, 0.0], [-12.029, 0.0, 0.0], [1.1, -1.463, 37.705]], "species": ["Pd", "Pd", "Ti", "Pd", "Ti", "Ti", "Ti", "Ti", "Ti", "As", "Pd", "Ti", "Ti", "Ti", "Ti", "Ti", "As", "As", "Ti", "As", "As", "As", "Ga", "Ga", "Ga", "Ga", "Ga", "Ga", "As", "As", "As", "Ga", "As", "Ga", "As", "Ga", "As", "Ga", "As", "Ga", "As", "Ga", "As", "Ga", "As", "Ga", "As", "Ga", "As", "Ga", "As", "Ga", "As", "Ga", "As", "Ga", "As", "Ga", "As", "Ga", "As", "Ga", "As", "Ga", "As", "Ga", "As", "Ga", "As", "Ga", "As", "Ga", "As", "As", "As", "Ga", "As", "Ga", "Ga", "Ga", "As", "As", "Ga", "Ga", "Pd", "As", "Ti", "Ti", "Ti", "As", "Ti", "Ti", "Pd", "Pd", "As", "Pd", "Ti", "Ti", "Ti", "Pd", "Ti", "Ti", "Ti", "Pd", "Ti", "Ti", "Ti", "Ti", "Ti", "Ti", "Pd", "Pd", "Pd", "Ti", "Ti", "Ti", "Ti", "Ti", "Ti", "Pd", "Pd", "Pd", "Ti", "Ti", "Ti", "Ti", "Ti", "Ti", "Pd", "Pd", "Pd"], "cartesian_positions_angstrom": [[-10.117, 1.218, -14.843], [-6.115, 4.844, -14.882], [-7.409, 1.698, -14.793], [-2.088, 3.201, -14.752], [-0.845, 0.709, -14.671], [-4.726, 2.322, -14.652], [-11.507, 3.907, -14.58], [-3.524, 5.474, -14.563], [-8.747, 4.305, -14.479], [-0.654, 2.264, -12.634], [-8.518, 1.95, -12.613], [-10.664, 0.338, -12.519], [-5.984, 0.404, -12.518], [-6.083, 3.144, -12.435], [-3.165, 1.851, -12.366], [-1.269, 4.873, -12.353], [-3.875, 4.445, -12.098], [-8.233, 4.652, -11.942], [-10.56, 3.392, -12.038], [-5.942, 1.69, -10.16], [-10.07, 1.619, -10.093], [-2.017, 1.228, -10.072], [-11.863, 5.479, -10.115], [-8.0, 0.306, -9.885], [-4.099, 5.68, -9.896], [-1.982, 2.761, -8.091], [-10.045, 2.884, -7.982], [-6.038, 2.881, -7.978], [-8.026, 4.312, -8.04], [-0.017, 4.253, -8.014], [-4.013, 4.197, -7.988], [0.0, 0.0, -6.015], [-2.005, 1.418, -6.015], [-8.019, 0.0, -6.015], [-10.024, 1.418, -6.015], [-4.01, 0.0, -6.015], [-6.015, 1.418, -6.015], [-10.024, 2.835, -4.01], [0.0, 4.253, -4.01], [-6.015, 2.835, -4.01], [-8.019, 4.253, -4.01], [-2.005, 2.835, -4.01], [-4.01, 4.253, -4.01], [-8.019, 0.0, -2.005], [-10.024, 1.418, -2.005], [-4.01, 0.0, -2.005], [-6.015, 1.418, -2.005], [0.0, 0.0, -2.005], [-2.005, 1.418, -2.005], [-6.015, 2.835, 0.0], [-8.019, 4.253, 0.0], [-2.005, 2.835, 0.0], [-4.01, 4.253, 0.0], [-10.024, 2.835, 0.0], [-12.029, 4.253, 0.0], [-4.01, 0.0, 2.005], [-6.015, 1.418, 2.005], [0.0, 0.0, 2.005], [-2.005, 1.418, 2.005], [-8.019, 0.0, 2.005], [-10.024, 1.418, 2.005], [-2.005, 2.835, 4.01], [-4.01, 4.253, 4.01], [-10.024, 2.835, 4.01], [-12.029, 4.253, 4.01], [-6.015, 2.835, 4.01], [-8.019, 4.253, 4.01], [0.0, 0.0, 6.015], [-2.005, 1.418, 6.015], [-8.019, 0.0, 6.015], [-10.024, 1.418, 6.015], [-4.01, 0.0, 6.015], [-6.015, 1.418, 6.015], [-11.966, 4.259, 7.952], [-8.07, 4.188, 7.957], [-1.974, 2.915, 7.94], [-4.049, 4.295, 8.117], [-6.042, 2.829, 8.041], [-10.06, 2.756, 8.103], [-8.129, 5.345, 10.069], [-1.752, 1.442, 9.949], [-6.252, 1.356, 9.997], [-4.068, 5.85, 10.215], [-0.259, 5.032, 10.239], [-2.666, 3.788, 10.419], [-10.156, 2.27, 10.598], [-0.366, 3.124, 12.143], [-8.194, 1.342, 12.096], [-1.946, 5.856, 12.196], [-6.9, 4.134, 12.209], [-5.323, 2.035, 12.301], [-9.547, 4.14, 12.212], [-11.16, 0.553, 12.274], [-4.445, 4.94, 12.579], [-2.891, 2.792, 12.663], [-0.948, 1.49, 14.404], [-6.394, 5.928, 14.315], [-10.389, 2.305, 14.291], [-11.687, 4.798, 14.376], [-9.122, 5.631, 14.355], [-7.659, 2.872, 14.387], [-3.635, 1.035, 14.535], [-2.318, 4.201, 14.606], [-5.054, 3.331, 14.723], [-4.362, 5.032, 16.622], [-8.4, 1.278, 16.569], [-0.33, 3.194, 16.573], [-5.698, 1.835, 16.623], [-9.649, 3.859, 16.523], [-1.614, 5.77, 16.657], [-7.031, 4.474, 16.568], [-11.011, 0.726, 16.542], [-2.962, 2.558, 16.661], [-6.414, 0.292, 18.752], [-10.386, 2.274, 18.719], [-2.338, 4.111, 18.748], [-7.661, 2.896, 18.711], [-11.652, 4.83, 18.731], [-3.655, 0.967, 18.745], [-9.03, 5.415, 18.74], [-1.0, 1.64, 18.77], [-5.006, 3.47, 18.74], [-8.391, 1.373, 20.892], [-0.355, 3.225, 20.886], [-4.342, 5.014, 20.86], [-9.672, 3.896, 20.885], [-1.674, 5.706, 20.914], [-5.66, 1.896, 20.84], [-11.03, 0.756, 20.901], [-2.963, 2.518, 20.888], [-7.04, 4.388, 20.888]]}}], "notes_on_the_results": {"notes": ["in cell 4 the two interfaces together are rich in the semiconductor's anions, as the search could choose among a face's endings and add atoms; a real contact with fewer to draw on could have another barrier", "in all of its cells the two crystals have mixed, so the interface isn't abrupt: the barrier there is that of the mixed layer found, and not of the contact's own crystal and face, and the interface energy includes the heat of that reaction, as far as this thin cell and short search let it go", "the search could add or remove atoms at the chemical potentials given, as if from a reservoir, and the interface energy includes what that gained; had the two crystals been their only source, with pure elements left over, the same cells would give 0.68 J/m², or less if those elements reacted in turn", "the calculated gap is 0.2 to 0.4 eV narrower than the measured one"]}, "run_times": ["structure search with the learned potential PET-MAD, 5 runs (131 to 252 atoms): 401 to 1,127 s each on 16 vCPUs (AMD EPYC, Intel Xeon).", "r²SCAN relaxation in our DFT code, 3 runs (187 to 252 atoms): 425 to 1,016 s each on 60 vCPUs (AMD EPYC).", "r²SCAN single point in our DFT code (187 atoms): 914 s on 60 vCPUs (AMD EPYC).", "r²SCAN single point in our DFT code, 2 runs (191 to 252 atoms): 145 to 442 s each on 60 vCPUs (AMD EPYC).", "r²SCAN relaxation in our DFT code (131 atoms): 353 s on 16 vCPUs (Intel Xeon).", "r²SCAN single point in our DFT code (131 atoms): 168 s on 16 vCPUs (AMD EPYC)."]}